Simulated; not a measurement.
{"series": "A metal's adatom takes a ligand from the terrace and desorbs (the metal and its face: Ru on Ru(10-10); the element that it takes: O; its other ligands, which are O atoms: 0; the atoms of that element on the cell's terrace: 9)", "what_changes": "the atoms of that element that it already has", "about": "These values are gathered from the members' own records, and the series may have further members that aren't given here. A pair of members is compared in the methods that have both. The methods disagree on it if two put it in opposite orders, each by more than any stated margin, and it's otherwise too close to tell if one is within that margin. Signs are counted likewise. A percentage is null where the mean size is within the margin. Agreement between methods doesn't show that they're right.", "quantities": [{"quantity": "the barrier to the ligand's uptake, from the lowest earlier minimum, in eV", "methods_and_checks": ["Plane-wave PAW DFT on slabs in the DFT code, with no zero-point terms. A learned potential proposed the structures, r²SCAN+rVV10 converged them, and any other method is a single point on those. This sort of step hasn't been checked against measurements. In a related check of 14 measured bonds of H, O, Cl and I atoms to metals, r²SCAN+rVV10 overbound by a mean 12% (28% in the four with a halogen), where RPBE erred by 5%. RPBE has no dispersion term, so can put a state that dispersion binds, as it does a large adsorbed molecule, far too high. The methods' agreement is therefore also counted without it. Each member's path starts from just one arrangement. So a difference of several tenths of an eV, or as much as a barrier itself, may only reflect the side from which the ligand comes, or a missed path."], "members": [{"member": "1", "note": "Its own record lists a doubt. It counts from a form of the surface 0.24 eV below the prepared one. Its path ends 1.46 eV above the lowest adsorbed product found.", "r²SCAN+rVV10": 0.52, "rev-vdW-DF2": 0.49, "RPBE": 0.53}, {"member": "2", "note": "Its own record lists a doubt. The barrier's saddle is that of the approach across the terrace, with the new bond's atoms still 3.5 Å apart. Its path ends 0.51 eV above the lowest adsorbed product found.", "r²SCAN+rVV10": 0.41, "rev-vdW-DF2": 0.43, "RPBE": 0.52}, {"member": "3", "note": "Another ligand's bond also changes on the way, so the path isn't that of this uptake alone."}], "agreement": {"margin": 0.03, "all methods but RPBE": {"on_each_member's_sign": {"agree": 2, "disagree": 0}, "on_each_pair's_order": {"agree": 1, "disagree": 0}}, "all methods": {"on_each_member's_sign": {"agree": 2, "disagree": 0}, "on_each_pair's_order": {"agree": 0, "disagree": 0, "too_close_to_tell": 1}}, "rev-vdW-DF2 against r²SCAN+rVV10": {"on_each_member's_sign": {"agree": 2, "disagree": 0}, "on_each_pair's_order": {"agree": 1, "disagree": 0}, "mean_difference": -0.005, "mean_absolute_difference_as_percent_of_the_mean_size": 5.4, "mean_absolute_difference_in_changes_between_members_as_percent_of_their_mean_size": 45.5}, "RPBE against r²SCAN+rVV10": {"on_each_member's_sign": {"agree": 2, "disagree": 0}, "on_each_pair's_order": {"agree": 0, "disagree": 0, "too_close_to_tell": 1}, "mean_difference": 0.06, "mean_absolute_difference_as_percent_of_the_mean_size": 12.9, "mean_absolute_difference_in_changes_between_members_as_percent_of_their_mean_size": 90.9}}}, {"quantity": "the reaction energy of the ligand's uptake, to the lowest adsorbed product found, in eV", "methods_and_checks": ["Plane-wave PAW DFT on slabs in the DFT code, with no zero-point terms. A learned potential proposed the structures, r²SCAN+rVV10 converged them, and any other method is a single point on those. This sort of step hasn't been checked against measurements. In a related check of 14 measured bonds of H, O, Cl and I atoms to metals, r²SCAN+rVV10 overbound by a mean 12% (28% in the four with a halogen), where RPBE erred by 5%. RPBE has no dispersion term, so can put a state that dispersion binds, as it does a large adsorbed molecule, far too high. The methods' agreement is therefore also counted without it."], "members": [{"member": "1", "note": "Its own record lists a doubt. It counts from a form of the surface 0.24 eV below the prepared one.", "r²SCAN+rVV10": -1.22, "rev-vdW-DF2": -1.29, "RPBE": -1.3}, {"member": "2", "note": "Its own record lists a doubt.", "r²SCAN+rVV10": -0.66, "rev-vdW-DF2": -0.64, "RPBE": -0.6}, {"member": "3", "note": "Its own record lists a doubt.", "r²SCAN+rVV10": -0.45, "rev-vdW-DF2": -0.38, "RPBE": -0.13}], "agreement": {"margin": 0.03, "all methods but RPBE": {"on_each_member's_sign": {"agree": 3, "disagree": 0}, "on_each_pair's_order": {"agree": 3, "disagree": 0}}, "all methods": {"on_each_member's_sign": {"agree": 3, "disagree": 0}, "on_each_pair's_order": {"agree": 3, "disagree": 0}}, "rev-vdW-DF2 against r²SCAN+rVV10": {"on_each_member's_sign": {"agree": 3, "disagree": 0}, "on_each_pair's_order": {"agree": 3, "disagree": 0}, "mean_difference": 0.00667, "mean_absolute_difference_as_percent_of_the_mean_size": 6.9, "mean_absolute_difference_in_changes_between_members_as_percent_of_their_mean_size": 18.2}, "RPBE against r²SCAN+rVV10": {"on_each_member's_sign": {"agree": 3, "disagree": 0}, "on_each_pair's_order": {"agree": 3, "disagree": 0}, "mean_difference": 0.1, "mean_absolute_difference_as_percent_of_the_mean_size": 19.7, "mean_absolute_difference_in_changes_between_members_as_percent_of_their_mean_size": 51.9}}}, {"quantity": "the desorption energy of the lowest adsorbed product found, in eV", "methods_and_checks": ["Plane-wave PAW DFT on slabs in the DFT code, with no zero-point terms. A learned potential proposed the structures, r²SCAN+rVV10 converged them, and any other method is a single point on those. This sort of step hasn't been checked against measurements. In a related check of 14 measured bonds of H, O, Cl and I atoms to metals, r²SCAN+rVV10 overbound by a mean 12% (28% in the four with a halogen), where RPBE erred by 5%. RPBE has no dispersion term, so can put a state that dispersion binds, as it does a large adsorbed molecule, far too high. The methods' agreement is therefore also counted without it."], "members": [{"member": "1", "note": "Its own record lists a doubt.", "r²SCAN+rVV10": 4.21, "rev-vdW-DF2": 3.75, "RPBE": 2.21}, {"member": "2", "note": "Its own record lists a doubt.", "r²SCAN+rVV10": 4.11, "rev-vdW-DF2": 3.57, "RPBE": 1.97}, {"member": "3", "note": "Its own record lists a doubt.", "r²SCAN+rVV10": 4.05, "rev-vdW-DF2": 3.27, "RPBE": 1.09}], "agreement": {"margin": 0.03, "all methods but RPBE": {"on_each_member's_sign": {"agree": 3, "disagree": 0}, "on_each_pair's_order": {"agree": 3, "disagree": 0}}, "all methods": {"on_each_member's_sign": {"agree": 3, "disagree": 0}, "on_each_pair's_order": {"agree": 3, "disagree": 0}}, "rev-vdW-DF2 against r²SCAN+rVV10": {"on_each_member's_sign": {"agree": 3, "disagree": 0}, "on_each_pair's_order": {"agree": 3, "disagree": 0}, "mean_difference": -0.593, "mean_absolute_difference_as_percent_of_the_mean_size": 14.4, "mean_absolute_difference_in_changes_between_members_as_percent_of_their_mean_size": 200.0}, "RPBE against r²SCAN+rVV10": {"on_each_member's_sign": {"agree": 3, "disagree": 0}, "on_each_pair's_order": {"agree": 3, "disagree": 0}, "mean_difference": -2.37, "mean_absolute_difference_as_percent_of_the_mean_size": 57.4, "mean_absolute_difference_in_changes_between_members_as_percent_of_their_mean_size": 600.0}}}, {"quantity": "the reaction energy, to the product in the gas, in eV", "methods_and_checks": ["Plane-wave PAW DFT on slabs in the DFT code, with no zero-point terms. A learned potential proposed the structures, r²SCAN+rVV10 converged them, and any other method is a single point on those. This sort of step hasn't been checked against measurements. In a related check of 14 measured bonds of H, O, Cl and I atoms to metals, r²SCAN+rVV10 overbound by a mean 12% (28% in the four with a halogen), where RPBE erred by 5%. RPBE has no dispersion term, so can put a state that dispersion binds, as it does a large adsorbed molecule, far too high. The methods' agreement is therefore also counted without it."], "members": [{"member": "1", "note": "Its own record lists a doubt. It counts from a form of the surface 0.24 eV below the prepared one.", "r²SCAN+rVV10": 2.99, "rev-vdW-DF2": 2.45, "RPBE": 0.91}, {"member": "2", "note": "Its own record lists a doubt.", "r²SCAN+rVV10": 3.46, "rev-vdW-DF2": 2.94, "RPBE": 1.38}, {"member": "3", "note": "Its own record lists a doubt.", "r²SCAN+rVV10": 3.6, "rev-vdW-DF2": 2.89, "RPBE": 0.96}], "agreement": {"margin": 0.03, "all methods but RPBE": {"on_each_member's_sign": {"agree": 3, "disagree": 0}, "on_each_pair's_order": {"agree": 2, "disagree": 1}}, "all methods": {"on_each_member's_sign": {"agree": 3, "disagree": 0}, "on_each_pair's_order": {"agree": 2, "disagree": 1}}, "rev-vdW-DF2 against r²SCAN+rVV10": {"on_each_member's_sign": {"agree": 3, "disagree": 0}, "on_each_pair's_order": {"agree": 2, "disagree": 1}, "mean_difference": -0.59, "mean_absolute_difference_as_percent_of_the_mean_size": 17.6, "mean_absolute_difference_in_changes_between_members_as_percent_of_their_mean_size": 31.1}, "RPBE against r²SCAN+rVV10": {"on_each_member's_sign": {"agree": 3, "disagree": 0}, "on_each_pair's_order": {"agree": 2, "disagree": 1}, "mean_difference": -2.27, "mean_absolute_difference_as_percent_of_the_mean_size": 67.7, "mean_absolute_difference_in_changes_between_members_as_percent_of_their_mean_size": 91.8}}}]}